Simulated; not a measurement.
{"formula": "LaP5", "space_group": "P2_1/m", "property": "surface energy and band edges", "of": {"face": "(0 1 0)", "termination": "P, with half a plane of P at 0.51 Å, half a plane of P at 1.23 Å, P at 1.73 Å and La2P2 at 3.33 Å beneath it as cut"}, "method": {"name": "r²SCAN on a slab, with HSE06 for the band edges that are marked so", "program": "dft", "known_error": "In our tests on ten faces, ionisation energies were on average 0.4 eV off in HSE06 and 0.8 in r²SCAN, and up to 1.1 and 1.7 too low (MgO), and seven faces' affinities 0.3 and 0.4 eV off on average, and up to 0.9 and 1.2; the surface energy is untested."}, "notes": ["The band edges are the crystal's own, and leave out the face's states in the gap.", "The cut isn't flat, but goes round some atoms.", "The cut breaks 11.1 La–P (3.13 to 3.15 Å) and 3.7 P–P (2.21 Å) bonds per nm², for the two new faces together.", "The slab is bare and stoichiometric. A learned potential (PET-OMat) chose its cut and starting positions, from which r²SCAN relaxed it, with its middle held. A reconstruction may have been missed."], "caution": "The crystal's structure or ground state is in some doubt; see the notes after the results.", "structure": {"cell": {"a": 5.575, "b": 9.707, "c": 10.023, "beta": 104.26}, "sites": [["La", "2e", 0.1183, 0.25, 0.473], ["La", "2e", 0.1465, 0.25, 0.9951], ["P", "2e", 0.5623, 0.25, 0.344], ["P", "2e", 0.588, 0.25, 0.8557], ["P", "4f", 0.0848, 0.5337, 0.842], ["P", "4f", 0.1293, 0.5409, 0.361], ["P", "4f", 0.444, 0.5846, 0.8089], ["P", "4f", 0.4719, 0.5933, 0.3095]], "relaxed_in": "r²SCAN", "starting_structure": "a calculated one from the Materials Project", "slab": {"atoms": 72, "thickness_A": 29.1, "surface_cell": {"a": 5.58, "b": 10.02, "gamma": 75.7}}}, "values": {"surface_energy_J_per_m2": 0.75, "ionisation_energy_eV": 4.61, "electron_affinity_eV": 4.3, "ionisation_energy_hse06_eV": 4.73, "electron_affinity_hse06_eV": 4.12, "gap_at_face_eV": 0.21, "empty_surface_states_below_conduction_bottom_eV": 0.1, "tensile_surface_stress_averaged_over_directions_N_per_m": 2.0, "outer_atoms_move_out_from_slab_middle_A": {"P": -0.5}}, "ground_state": {"method": "r²SCAN", "program": "dft", "energy_above_hull_meV_per_atom": 0, "magnetic_order": "none"}, "notes_on_the_results": {"notes": ["Another cut of this face gives 0.93 J/m².", "The remaining notes are on the crystal's structure and ground state.", "In r²SCAN, a gap as narrow as this crystal's is often half the real one, or less."]}, "run_times": {"this_property": ["The learned potential PET-OMat, first guess at the structure, which DFT may not use (24 atoms): 10 s on 4 vCPUs (AMD EPYC).", "The learned potential PET-OMat, screening and relaxations of candidate slabs, 3 runs (at most 128 atoms): from 79 s (1 face) to 9.2 min (14 faces) on 16 vCPUs (AMD EPYC), summing to 13 min.", "r²SCAN relaxation in a fixed cell, 11 runs (cell with vacuum): from 38 s (48 atoms, 12 k-points, 7 steps) to 98 s (48 atoms, 8 k-points, 14 steps) on 16 vCPUs (Intel Xeon), summing to 13 min.", "r²SCAN single point, 19 runs: from 10 s (48 atoms, 6 k-points, cell with vacuum) to 91 s (72 atoms, 18 k-points, cell with vacuum) on 16 vCPUs (Intel Xeon), summing to 9.8 min.", "r²SCAN single point with band energies, 6 runs: from 14 s (24 atoms, 45 k-points, bands at 1 k-point) to 2.9 min (72 atoms, 18 k-points, bands at 18 k-points, cell with vacuum) on 16 vCPUs (Intel Xeon), summing to 12 min.", "r²SCAN single point with band energies (24 atoms, 36 k-points, bands at 1 k-point): 22 s on 4 vCPUs (Intel Xeon).", "HSE06 single point with band energies (24 atoms, 36 k-points, bands at 1 k-point): 41 s on 32 vCPUs (Intel Xeon).", "HSE06 single point, 5 runs (48 atoms, 6 k-points, cell with vacuum): 93 s to 2.6 min each on 16 vCPUs (Intel Xeon), summing to 10 min.", "Together these used 16 vCPU-hours.", "These runs were for 6 cuts of its faces together."]}}